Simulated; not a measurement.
{"formula": "HfZr6Rh2", "space_group": "C2/m", "property": "orbital make-up of the electronic states", "method": {"name": "r²SCAN, with Löwdin's projections of the states", "program": "our DFT code", "known_error": "In our tests on 61 crystals, our DFT code and VASP agreed within 0.05 eV on a centre and 1 point on a share nine times in ten, but another choice of orbitals often changes a share by 10 to 60% of itself, and typically moves a centre by 0.1 eV, or by 0.3 for an early metal's d and 0.7 for a metal's p."}, "notes": ["Our DFT code projects the states on free atoms' orbitals, made orthogonal by Löwdin's method, and our own script averages over energy, so counts and shares are approximate.", "A shell's centre is the mean energy of the middle 80% of its filled states, over all its element's atoms, and its marks are the means around their 10% and 90% points. Its count includes its share of the bonds, so a formally empty shell has one too.", "Energies are from the Fermi level, and states are counted down to −12 eV, or −17 for Hf 5d and Zr 4d. A shell may have gaps between its marks, so its centre is a mean and needn't be a level. Weight in a distant band can pull a mark far out, and the centre too.", "Densities of states are of both spins, and are converged to about 5%, except beside narrow peaks and in dips. Those at the Fermi level are averaged over about 0.1 eV, so beside a steep edge they take in its tail.", "The rest of the states lies in shells that aren't named, such as most elements' outer s, or in no orbital, as between the atoms. Most metals' empty p shells aren't projected on, so their neighbours' counts and shares take in part of that weight.", "These states are calculated without spin–orbit coupling, which would split Hf 5d."], "values": {"filled_shells": {"Hf 5d": {"electrons_per_atom": 2.9, "centre_eV": -2.18, "lower_mark_eV": -4.0, "upper_mark_eV": -0.4}, "Zr 4d": {"electrons_per_atom": 3.1, "centre_eV": -1.72, "lower_mark_eV": -3.6, "upper_mark_eV": -0.3}, "Rh 4d": {"electrons_per_atom": 8.3, "centre_eV": -3.12, "lower_mark_eV": -4.0, "upper_mark_eV": -1.6}}, "states_at_the_fermi_level_per_eV_per_atom": 0.88, "mean_states_per_eV_per_atom_in_ranges_from_the_fermi_level": {"−1.5 to 0 eV": 0.92, "−0.3 to 0 eV": 1.01, "0 to 0.3 eV": 0.97, "0 to 1.5 eV": 1.1}, "shares_at_the_fermi_level_percent": {"Zr 4d": 70, "Rh 4d": 8, "Hf 5d": 8, "the rest": 15}, "states_at_the_fermi_level_per_eV_per_atom_of_its_element": {"Hf 5d": 0.6, "Zr 4d": 0.92, "Rh 4d": 0.32}}, "structure": {"cell": {"a": 10.961, "b": 3.379, "c": 10.421, "beta": 108.43}, "sites": [["Hf", "2a", 0, 0, 0], ["Zr", "4i", 0.0161, 0, 0.3269], ["Zr", "4i", 0.3172, 0, 0.119], ["Zr", "4i", 0.3256, 0, 0.4263], ["Rh", "4i", 0.3449, 0, 0.7925]], "relaxed_in": "r²SCAN", "starting_structure": "a calculated one from the Alexandria database"}, "ground_state": {"method": "r²SCAN", "program": "our DFT code", "energy_above_hull_meV_per_atom": 41, "magnetic_order": "none"}, "notes_on_the_results": {"notes": ["Within 1.5 eV of the Fermi level the density of states, per eV and atom and averaged over about 0.1 eV, is highest (1.24) at +0.60 eV. Within 1.5 eV of the Fermi level it is lowest (0.76) at −1.15 eV."]}, "run_times": {"this_property": ["Our DFT code, r²SCAN single point with density of states (9 atoms, 11×11×11 k-mesh, 21×21×21 k-mesh for the density of states): 2.8 min on 16 vCPUs (AMD EPYC)."]}}